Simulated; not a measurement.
{"formula": "ZnIn2S4", "space_group": "P-3m1", "property": "Seebeck coefficient against doping and temperature", "of": {"carriers": "electrons"}, "method": {"name": "Boltzmann equation at a constant relaxation time, on HSE06's bands with spin–orbit coupling, as our own script fitted them to its levels and r²SCAN's", "program": "The DFT code and BoltzTraP2 26.3.1", "known_error": "In our tests on 16 doped crystals with gaps under 1 eV in r²SCAN, it missed 66 measured coefficients by 20 μV/K in the median, and nine in ten by under 70. Our checks add no k-points between the lines that a note describes, so a value can occasionally be off by several times what they show, above all where many bands cross near an edge, as in a supercell."}, "notes": ["Each mass is that of one parabolic band with as many electrons and the same conductivity or Seebeck coefficient. Those are of the electrons alone, and count the undoped crystal's own among them.", "While one sign of carrier conducts, the coefficient depends on how the relaxation time changes with energy, and not on its length. The second set of values has scattering in proportion to the density of states, which in doped crystals missed measurements by more, nearly always falling short, and sometimes had the wrong sign.", "The highest power factor is sought among the dopings of 10¹⁷ to 10²¹ per cm³ that give the coefficient the carriers' own sign, and leave the Fermi level within 0.5 eV of the gap.", "Doping only moves the Fermi level in the static crystal's bands, which is crude at 10²¹ per cm³. Phonon drag and polarons are left out, and whether the crystal can be so doped or so heated isn't calculated."], "caution": "Some of these results are doubtful; see the notes after them.", "values": {"net_doping_per_cm3": [1e+18, 1e+19, 1e+20, 1e+21], "seebeck_coefficient_microvolt_per_K": {"300 K": [-332, -152, -28, null], "600 K": [-414, -220, -56, null], "900 K": [-445, -260, -82, null]}, "seebeck_coefficient_with_scattering_by_density_of_states_microvolt_per_K": {"300 K": [-280, -114, -22, null], "600 K": [-379, -192, -45, null], "900 K": [-425, -236, -64, null]}, "seebeck_coefficient_by_axis_microvolt_per_K": {"a": {"300 K": [-342, -160, -29, null], "600 K": [-422, -227, -58, null], "900 K": [-450, -265, -84, null]}, "c": {"300 K": [-280, -86, 26, null], "600 K": [-335, -136, 39, null], "900 K": [-361, -167, 30, null]}}, "conductivity_over_relaxation_time_1e18_per_ohm_m_s": {"300 K": [0.093, 0.87, 6.7, null], "600 K": [0.082, 0.8, 6.5, null], "900 K": [0.08, 0.74, 6.3, null]}, "conductivity_over_relaxation_time_by_axis_1e18_per_ohm_m_s": {"a": {"300 K": [0.12, 1.2, 9.9, null], "600 K": [0.11, 1.1, 9.7, null], "900 K": [0.11, 1.1, 9.4, null]}, "c": {"300 K": [0.041, 0.29, 0.26, null], "600 K": [0.022, 0.17, 0.26, null], "900 K": [0.014, 0.11, 0.26, null]}}, "undoped_seebeck_coefficient_microvolt_per_K": {"600 K": -672, "900 K": -437}, "undoped_seebeck_coefficient_with_scattering_by_density_of_states_microvolt_per_K": {"600 K": -816, "900 K": -549}, "undoped_seebeck_coefficient_by_axis_microvolt_per_K": {"a": {"600 K": -666, "900 K": -436}, "c": {"600 K": -739, "900 K": -458}}, "undoped_conductivity_over_relaxation_time_1e18_per_ohm_m_s": {"600 K": 0.00052, "900 K": 0.019}, "undoped_conductivity_over_relaxation_time_by_axis_1e18_per_ohm_m_s": {"a": {"600 K": 0.00072, "900 K": 0.028}, "c": {"600 K": 0.00013, "900 K": 0.0032}}, "undoped_carriers_of_each_sign_per_cm3": {"600 K": 5700000000000000.0, "900 K": 2.3e+17}, "fermi_level_above_the_conduction_band_bottom_eV": {"300 K": [-0.03, 0.05, 0.27, null], "600 K": [-0.13, 0.01, 0.26, null], "900 K": [-0.23, -0.05, 0.25, null]}, "conductivity_mass_in_electron_masses": {"300 K": [0.3, 0.32, 0.42, null], "600 K": [0.34, 0.35, 0.43, null], "900 K": [0.37, 0.38, 0.44, null]}, "seebeck_mass_in_electron_masses": {"300 K": [0.28, 0.29, 0.2, null], "600 K": [0.27, 0.27, 0.21, null], "900 K": [0.25, 0.25, 0.21, null]}, "highest_power_factor_over_relaxation_time_1e10_W_per_m_K2_s": {"300 K": 2.0, "600 K": 4.2, "900 K": 6.2}, "doping_at_that_power_factor_per_cm3": {"300 K": 1e+19, "600 K": 2e+19, "900 K": 3e+19}, "seebeck_coefficient_at_that_power_factor_microvolt_per_K": {"300 K": -147, "600 K": -166, "900 K": -169}, "gap_of_these_bands_eV": 1.0}, "structure": {"cell": {"a": 3.883, "c": 24.776}, "sites": [["Zn", "2d", "1/3", "2/3", 0.0421], ["In", "2c", 0, 0, 0.2316], ["In", "2d", "1/3", "2/3", 0.6068], ["S", "2d", "1/3", "2/3", 0.1835], ["S", "2d", "1/3", "2/3", 0.4388], ["S", "2d", "1/3", "2/3", 0.703], ["S", "2d", "1/3", "2/3", 0.9384]], "relaxed_in": "r²SCAN+rVV10", "starting_structure": "a calculated one from the Materials Project"}, "ground_state": {"method": "r²SCAN+rVV10", "program": "dft", "energy_above_hull_meV_per_atom": 83, "magnetic_order": "none"}, "notes_on_the_results": {"notes": ["The bands are r²SCAN's, corrected by a fit to HSE06's own levels at 35 k-points. Near the edges the fit misses a point that is left out of it by about 4 meV, on average.", "The bands have a gap of 1.00 eV, against a gap of 0.53 eV in r²SCAN with spin–orbit coupling.", "The sums count the calculated bands' states within 1.2 eV of the band edges, with BoltzTraP2's limit on the Fermi function's argument (fd._FD_XMAX) set to 60. For the second set, our script finds the mean squared velocity at each energy in bins of 0.005 meV, on up to eight randomly shifted k-meshes.", "BoltzTraP2 interpolated the bands from 425 k-points that symmetry leaves distinct, and misses further points near the edges by about 2 meV. The crystal's lattice planes lie up to 24.8 Å apart, so each k-point near a band edge was put on a line of 16 across the zone, at right angles to those planes. As a check, the sums were repeated with lines of half as many, and with a Fourier series that is smoother from one line to the next, each time with other random shifts. That changes the given tables of Seebeck coefficients and conductivities by 1% or less, with a coefficient's size taken as at least 86 μV/K and at most 500.", "The undoped crystal's own electrons and holes change the coefficient by 10 μV/K or more up to 10¹⁸ per cm³ at 900 K, and the second set's often at heavier doping and lower temperature too. Those values hang on the gap, and on giving electrons and holes the same relaxation time.", "The undoped values hang on the gap, and the coefficient above all on the assumption that electrons and holes have the same relaxation time. At 600 K they hold only for a perfect crystal, since a real one's defects can outnumber so few carriers. At 300 K so few carriers cross the gap that they aren't given.", "A null Seebeck coefficient at one doping is where the Fermi level would lie over 0.5 eV beyond the gap, which wasn't calculated.", "The values without an axis are for grains of all orientations side by side. It can conduct under 5% as well along c as it does at best, so the coefficient there is of little use, and a few carriers of the other sign can set it.", "The remaining notes are on the crystal's structure and ground state.", "The crystal's relaxation moved far from the starting structure.", "The crystal lies 83 meV per atom above another structure of this formula, one from the Materials Project in space group Fd-3m.", "At its size, the gap in r²SCAN+rVV10 is typically 20 to 40% too narrow, by our tests, and can be under half the real one."]}, "run_times": {"this_property": ["r²SCAN single point, 2 runs (14 atoms): 8 s (36 k-points) and 12 s (144 k-points) on 4 vCPUs (AMD EPYC).", "r²SCAN single point with band energies (14 atoms, 144 k-points, bands at 72 k-points): 9 s on 16 vCPUs (AMD EPYC).", "r²SCAN single point with band energies (14 atoms, 144 k-points, bands at 18 k-points): 15 s on 4 vCPUs (AMD EPYC).", "r²SCAN+SOC single point with band energies, 4 runs (14 atoms, 144 k-points): from 11 s (bands at 5 k-points) to 33 s (bands at 53 k-points) on 16 vCPUs (AMD EPYC), summing to 79 s.", "Gaussian-process model of a hybrid's correction to the bands, 3 runs: 1 s each on 4 vCPUs (AMD EPYC), summing to 3 s.", "HSE06+SOC single point with band energies, 3 runs (14 atoms, 25 k-points, light settings): from 1.7 min (bands at 9 k-points) to 2.0 min (bands at 12 k-points) on 32 vCPUs (AMD EPYC), summing to 5.5 min.", "r²SCAN+SOC single point with band energies, 4 runs (14 atoms, 144 k-points): from 39 s (bands at 93 k-points) to 2.7 min (bands at 94 k-points) on 16 vCPUs (Intel Xeon), summing to 5.3 min.", "BoltzTraP2, band interpolation and Boltzmann transport, 3 runs (14 atoms, 11 bands): from 9 s (217 irreducible k-points) to 42 s (425 irreducible k-points) on 4 vCPUs (AMD EPYC), summing to 84 s.", "Together these used 4.9 vCPU-hours."]}}